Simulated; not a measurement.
{"formula": "Hg3AsS4Cl", "space_group": "P6_3mc", "property": "relaxed structure and ground state", "method": {"name": "optB88-vdW", "program": "VASP 6.6.1", "in_general": "The crystal is relaxed with density functional theory in VASP, a plane-wave PAW code, using optB88-vdW, a nonlocal van der Waals functional, with spin. DFT starts from a learned potential's guess (PET-MAD or PET-OMat) where that lies near the starting structure, and from the starting structure too where the guess goes far. A few collinear magnetic orders are tried wherever a moment survives, and the relaxation keeps the starting symmetry unless such an order lowers it. All this is at 0 K, for perfectly ordered crystals, without zero-point energy, spin–orbit coupling or a Hubbard U. VASP gives the energies, forces and stresses, and our own optimiser moves the atoms and the cell, with the stress corrected for the finite cutoff."}, "structure": {"cell": {"a": 7.585, "c": 9.014}, "sites": [["Hg", "6c", 0.4963, 0.5037, 0], ["As", "2a", 0, 0, 0.0211], ["S", "2b", "1/3", "2/3", 0.1423], ["S", "6c", 0.1479, 0.8521, 0.3813], ["Cl", "2b", "1/3", "2/3", 0.7168]], "relaxed_in": "optB88-vdW", "starting_structure": "a measured one from the Crystallography Open Database", "before_relaxation": {"space_group": "P6_3mc", "cell": {"a": 7.431, "c": 9.003}, "sites": [["Hg", "6c", 0.4959, 0.5041, 0], ["As", "2a", 0, 0, 0.0227], ["S", "2b", "1/3", "2/3", 0.1387], ["S", "6c", 0.1486, 0.8514, 0.3859], ["Cl", "2b", "1/3", "2/3", 0.7193]]}}, "values": {"volume_Å3_per_atom": 24.95, "density_g_per_cm3": 6.21, "formation_energy_eV_per_atom": -0.276, "band_gap_eV": 1.27, "least_direct_gap_eV": 1.66, "magnetic_order": "none"}, "measured": ["Measured at an unlisted temperature: a = 7.431 Å and c = 9.003 Å (Inorganic Chemistry, 2000; COD 4321633). The relaxed volume is 4.3% larger. In the measured cell, the relaxed fractional coordinates put every atom within 0.05 Å of its measured place."], "notes_on_the_results": {"notes": ["Relaxed Hg₃AsS₄Cl: space group P6_3mc, 18 atoms in the primitive cell, 24.95 Å³ per atom, 6.21 g/cm³", "Neighbours: Hg has 3 S (1 at 2.50 and 2 at 2.58 Å) and 2 Cl at 2.97 and 3.33 Å. As has 3 S at 2.32 Å [AsS₃ trigonal pyramid]. S1 has 3 Hg at 2.50 Å. S2 has 1 As at 2.32 Å and 2 Hg at 2.58 Å. Cl has 6 Hg (3 at 2.97 and 3 at 3.33 Å). The shortest Hg–Hg distance is 3.71 Å.", "Formation energy: −0.276 eV per atom, from β-Hg (space group I4/mmm; optB88-vdW puts this form 26 meV per atom lower than α-Hg), grey As (space group R-3m), orthorhombic S₈ (space group Fddd) and Cl₂ molecules.", "Magnetism: no moments survive from a start with parallel spins.", "Band gap (optB88-vdW): 1.27 eV, indirect, from K to a point near k = (0, 0, 0.27). The least direct gap is 1.66 eV, at a point near k = (0, 0, 0.27). Here k is in the reciprocal axes of the conventional cell."]}, "run_times": {"this_calculation": ["The learned potential PET-MAD, first guess at the structure, which DFT may not use (18 atoms): 10 s on 4 vCPUs (AMD EPYC).", "VASP, optB88-vdW single point (18 atoms, 18 k-points, spin-polarised, light settings): 69 s on 32 vCPUs (Intel Xeon).", "The learned potential PET-OMat, finite-difference Hessian to precondition DFT's relaxation, 2 runs (18 atoms): 8 to 9 s each on 4 vCPUs (AMD EPYC).", "VASP, optB88-vdW relaxation, 2 runs (18 atoms): 5.5 min (18 k-points, 4 steps) and 5.9 min (4×4×4 k-mesh, 3 steps) on 32 vCPUs (AMD EPYC).", "VASP, optB88-vdW single point with band energies (18 atoms, 3×3×3 k-mesh, bands at 56 k-points): 4.1 min on 32 vCPUs (AMD EPYC).", "Together these used 8.9 vCPU-hours."]}}